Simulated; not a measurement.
{"material": "A free film of polar orthorhombic (Pca2₁) Hf0.5Zr0.5O2 with (001) faces, 6 layers of cations thick, at +1.5% biaxial strain, bare", "series": ["A free film of polar orthorhombic (Pca2₁) Hf0.5Zr0.5O2 with (001) faces, 6 layers of cations thick, bare. What changes is the strain.", "A free film of a compound in the phase polar orthorhombic (Pca2₁) with (001) faces, 6 layers of cations thick, at +1.5% biaxial strain, bare. What changes is the compound.", "A free film of Hf0.5Zr0.5O2 with faces that come from the fluorite cube's {100}, 6 layers of cations thick, at +1.5% biaxial strain, bare. What changes is the phase and its face.", "A free film of polar orthorhombic (Pca2₁) Hf0.5Zr0.5O2 with (001) faces, 6 layers of cations thick, at +1.5% biaxial strain. What changes is what cancels the polarisation's bound charge."], "method": "Plane-wave PAW DFT in VASP 6.6.1, with static nuclei and a 600 eV cutoff, on a neutral periodic film of Hf6Zr6O24 with 14 Å of vacuum and a dipole correction. It was cut from the crystal's r²SCAN+rVV10 structure (indexed on a cell of 5.249, 5.038 and 5.061 Å at 90.0°, 90.0° and 90.0°), with a face of 5.114 × 5.328 Å at 90.0°. Hf and Zr fill alternate planes, which cross the film. Energies are on a 2×2 k-mesh that is shifted off Γ. Levels are on a 2×2 one with Γ, which can miss a band's edge, and so are HSE06's energies, as differences from r²SCAN+rVV10's. One-shot HSE06 is HSE06's energy and levels on r²SCAN+rVV10's orbitals, without self-consistency. There is no vibrational energy, substrate or electrode. The learned potential PET-MAD, with an electrostatic term of ours, relaxed 380 arrangements of a face on 1 cut between the layers of cations, with the inside held, and then 39 whole films. It also relaxed 10 starts made from the forms that like films take at another thickness or strain, in a smaller cell or in a like compound, or from its own with Hf and Zr exchanged. This film comes from such a start. With steps from PET-MAD, r²SCAN+rVV10 relaxed 6 structures, and this is the lowest. The others ended +0.11, +0.16, +0.16, +0.16 and +0.16 eV from it. One that only DFT keeps may have little or no barrier against leaving its phase. No larger cell was searched, and no other phase unless this film or a like one fell into it. Every atom was free, with no symmetry. The other functionals' values are single points on that structure and on its crystal's. By our own marks, a film keeps its phase if at most a twentieth of its middle layers' bonds break, as few are new, and as vectors they lie within 0.35 Å of the crystal's on average. A bond that moves by over 1.2 Å counts as broken.", "known_errors": ["r²SCAN+rVV10's bare surface energies, as means over Wulff shapes, against 17 measured on oxides, nearly all by calorimetry on powders: 28% off on average (our mark is 25%), and 7 are too large in size; the changes between them are 79% off (mark 50%), and 37 of 49 go the right way. This missed our marks. The measurements disagree too: monoclinic ZrO2 has 3.45 J/m² by its heat of solution (Radha et al., 2009), and 1.93 by that of adsorbing water (Drazin and Castro, 2015).", "r²SCAN+rVV10's shifts of the outer atoms, against 18 from diffraction on TiO2, Al2O3, MgO and ZnO: 64% off on average (our mark is 40%), and 12 are too large in size; 16 of 18 have the right sign. This missed our marks.", "The crystals' ionisation energies in HSE06, one-shot or self-consistent, against 9 from photoemission on oxides and GaN: 7% off on average (our mark is 10%), and 3 are too large in size; the changes between them are 71% off (mark 50%), and 24 of 27 go the right way. This missed our marks.", "A search with twice the effort, from another seed, found a lower form, by over 0.02 J/m², in 0 of 40 bare films that keep their phase. The largest gain was 0.00 J/m², or 0% of their mean surface energy.", "The records give the forms so found, but a film with no such start may have missed as much.", "In PBEsol, Quantum ESPRESSO's energies for each area differ from VASP's by 1.1% on average, in 82 of our bare films.", "On average over the 306 of our bare Hf0.5Zr0.5O2 films that had both, one-shot HSE06 differs from self-consistent HSE06 by 0.2% in the energy for each area, +0.05 eV (+0.6%) in the ionisation energy and +0.13 eV (+2.4%) in the gap."], "doubts": ["Some of these results are doubtful; see the notes after them."], "thickness_at_the_crystal's_density_nm": 1.5, "r²SCAN+rVV10_phase": "Of the 42 bonds that its middle has as cut, it has broken 6, and it has made 3 new. As vectors they lie 0.57 Å from the crystal's. The coordination there is 6.6. So it has left its phase, as it was cut. Of the compound's crystals that we calculated, each turned and strained to fit, the nearest to its middle is monoclinic (P2₁/c), with the atoms a root-mean-square 0.07 Å off, and the next is non-polar orthorhombic (Pbcn), at 0.39 Å.", "energies": {"about": "The film's energy over that of its crystal under the same strain, for the area of its two faces, so it's their mean.", "excess_energy_J_per_m2": {"r²SCAN+rVV10": 1.831, "r²SCAN": 1.536, "PBEsol": 1.454, "LDA": 1.744, "one-shot HSE06": 1.358, "HSE06": 1.353, "spread_as_percent_of_the_main_value": 26}, "the_compound's_usual_phase": "monoclinic (P2₁/c)", "the_film's_energy_over_that_phase's_crystal_meV_per_cation": {"r²SCAN+rVV10": 580.0, "r²SCAN": 505.3, "PBEsol": 491.5, "LDA": 583.6, "one-shot HSE06": 473.7, "HSE06": 472.7}, "its_own_crystal's_part_of_that_meV_per_cation": {"r²SCAN+rVV10": 61.0, "r²SCAN": 70.0, "PBEsol": 79.5, "LDA": 89.4, "one-shot HSE06": 88.9, "HSE06": 89.2}}, "r²SCAN+rVV10_stress": {"about": "The film's stress beyond its crystal's, as the mean of its two faces. It's positive where a face would shrink, and x is along the cell's first axis.", "excess_stress_N_per_m": {"xx": -0.52, "yy": 3.4, "xy": -5.3}, "the_crystal's_own_GPa": {"xx": 6.87, "yy": 6.54, "xy": 0.04}}, "r²SCAN+rVV10_polarisation": {"the_crystal's_bound_charge_by_formal_charges": "0.88 e on each face of the cell (51 μC/cm²), positive on the bottom"}, "levels_eV": {"the_top's_vacuum_over_the_bottom's": {"r²SCAN+rVV10": 0.0, "r²SCAN": 0.0, "PBEsol": 0.0, "LDA": 0.0, "HSE06": 0.0}, "about_the_edges": "Against the vacuum beside each face. The film's own edges are its last filled and first empty levels, wherever in the film they lie.", "the_film's_own_edges": {"r²SCAN+rVV10": {"top": {"ionisation_energy": 7.28, "electron_affinity": 3.25}, "bottom": {"ionisation_energy": 7.28, "electron_affinity": 3.25}, "gap": 4.03}, "one-shot HSE06": {"top": {"ionisation_energy": 8.04, "electron_affinity": 2.79}, "bottom": {"ionisation_energy": 8.04, "electron_affinity": 2.79}, "gap": 5.25}, "HSE06": {"top": {"ionisation_energy": 7.98, "electron_affinity": 2.86}, "bottom": {"ionisation_energy": 7.98, "electron_affinity": 2.86}, "gap": 5.12}}}, "r²SCAN+rVV10_structure": {"about": "Coordinations are Hoppe's effective ones, with their weighted bond lengths. An anion's charge is Bader's, with its hydrogens'. A face's anions are those down to 1.2 Å under its outer layer of cations.", "space_group_within_0.05_A": "P-1", "its_cut_leaves_two_like_faces": false, "the_crystal": {"coordination": 6.7, "bond_A": 2.149, "bader_charge_e": 2.67, "anions": ["4 O on 3 cations at 2.12 Å, -1.33 e", "4 O on 4 cations at 2.20 Å, -1.34 e"]}, "layers_of_cations_from_the_top": {"coordination": [4.9, 6.3, 6.6, 6.6, 6.3, 4.9], "bond_A": [2.064, 2.13, 2.139, 2.139, 2.13, 2.064], "bader_charge_e": [2.6, 2.66, 2.66, 2.66, 2.66, 2.6]}, "spacings_between_them_A": [2.624, 2.593, 2.6, 2.593, 2.624], "their_changes_from_the_crystal's_percent": [4.6, 3.4, 3.7, 3.4, 4.6], "each_face's_anions_and_any_foreign_ones_inside": {"top": ["2 O on 2 cations at 2.04 Å, -1.28 e", "1 O on 3 cations at 2.05 Å, -1.28 e", "1 O on 4 cations at 2.26 Å, -1.37 e"], "bottom": ["2 O on 2 cations at 2.04 Å, -1.28 e", "1 O on 3 cations at 2.05 Å, -1.28 e", "1 O on 4 cations at 2.26 Å, -1.37 e"]}, "cell_A": [[5.114, 0.0, 0.0], [-0.002, 5.328, 0.0], [0.0, 0.0, 29.1]], "fractional_positions": {"O": "0.2830 0.2995 0.7592; 0.8296 0.8188 0.7456; 0.7647 0.3132 0.7039; 0.3690 0.7597 0.6892; 0.3070 0.2323 0.6711; 0.9279 0.6712 0.6517; 0.8270 0.1699 0.6159; 0.4614 0.7494 0.5954; 0.3745 0.2605 0.5837; 0.0110 0.8369 0.5615; 0.9024 0.3356 0.5280; 0.5449 0.7610 0.5051; 0.4548 0.2387 0.4949; 0.0973 0.6640 0.4720; 0.9887 0.1628 0.4385; 0.6251 0.7392 0.4163; 0.5383 0.2502 0.4046; 0.1727 0.8298 0.3841; 0.0717 0.3284 0.3483; 0.6927 0.7673 0.3289; 0.6306 0.2399 0.3108; 0.2350 0.6864 0.2961; 0.1701 0.1808 0.2544; 0.7167 0.7001 0.2408", "Hf": "0.5200 0.0609 0.7272; 0.1545 0.9555 0.6276; 0.6740 0.0456 0.5514; 0.3256 0.9540 0.4486; 0.8451 0.0441 0.3724; 0.4797 0.9387 0.2728", "Zr": "0.0603 0.5473 0.7206; 0.5969 0.4560 0.6399; 0.2385 0.5459 0.5379; 0.7611 0.4538 0.4621; 0.4027 0.5436 0.3601; 0.9394 0.4523 0.2794"}}, "notes_on_the_results": {"doubts": ["This film has left the phase that it was cut from, so its values are those of the lowest form that was found, and its energy for each area isn't that phase's surface energy. "]}, "run_times": ["a crystal's r²SCAN+rVV10 relaxation in VASP, with steps from PET-MAD, 7 runs (12 to 24 atoms): 219 to 776 s each on 16 vCPUs (AMD EPYC, Intel Xeon).", "a search of the faces with the learned potential PET-MAD, 2 runs (36 atoms): 162 to 237 s each on 16 vCPUs (Intel Xeon).", "a film's r²SCAN+rVV10 relaxation in VASP, with steps from PET-MAD, 10 runs (36 atoms): 550 to 2,352 s each on 16 vCPUs (AMD EPYC, Intel Xeon).", "relaxations with the learned potential PET-MAD, 2 runs (36 atoms): 53 to 67 s each on 8 vCPUs (AMD EPYC).", "a film's relaxation in VASP, with steps from PET-MAD, with no result: 5,178 s on 16 vCPUs (AMD EPYC).", "a film's single points in VASP, in r²SCAN+rVV10, r²SCAN, PBEsol and the LDA, with Bader's charges by critic2 (36 atoms): 770 s on 16 vCPUs (AMD EPYC).", "a film's one-shot HSE06 single point in VASP, after one in r²SCAN+rVV10 (36 atoms): 477 s on 16 vCPUs (AMD EPYC).", "a film's HSE06 single point in VASP, after one in r²SCAN+rVV10 (36 atoms): 2,500 s on 32 vCPUs (AMD EPYC).", "a crystal's single points in VASP, in r²SCAN+rVV10, r²SCAN, PBEsol and the LDA, with Bader's charges by critic2, 2 runs (12 atoms): 182 to 192 s each on 8 vCPUs (AMD EPYC).", "a crystal's one-shot HSE06 single point in VASP, after one in r²SCAN+rVV10, 4 runs (12 atoms): 104 to 210 s each on 8 vCPUs (AMD EPYC).", "a crystal's HSE06 single point in VASP, after one in r²SCAN+rVV10, 2 runs (12 atoms): 576 to 771 s each on 16 vCPUs (AMD EPYC, Intel Xeon).", "a crystal's single points in VASP, in r²SCAN+rVV10, r²SCAN, PBEsol and the LDA, with Bader's charges by critic2, 2 runs (12 atoms): 215 to 322 s each on 16 vCPUs (AMD EPYC).", "a crystal's HSE06 single point in VASP, after one in r²SCAN+rVV10, 2 runs (12 atoms): 929 to 1,308 s each on 32 vCPUs (AMD EPYC)."]}